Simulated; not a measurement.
{"formula": "Ba7In2Se6F8", "space_group": "C2/m", "property": "vacancy", "of": {"defect": "Se vacancy", "site": ["Se", "4i", 0.2383, 0, 0.8496], "charge": 0}, "method": {"name": "r²SCAN supercell, relaxed in a fixed cell", "program": "dft", "known_error": "In 25 pure metals the vacancy's energy was 0.3 eV from the measured one on average and up to 1.1 eV off, and five vacancies other than O's in compounds with a gap were 0.2 to 1.1 eV too low; no alloy or metallic compound was checked, and of magnetic compounds only two oxides, whose O vacancies were 0.3 and 0.9 eV too high."}, "notes": ["It is in a supercell of 69 atoms that repeats every 10.9 Å.", "In the compound the chemical potential of Se is at most its element's, and wherever it is lower, the vacancy costs less by as much.", "Only the neutral defect was calculated, though in a crystal with a gap a charged one may cost less.", "An element's sites are numbered in the order in which the structure lists them.", "The remaining notes are on the crystal's structure and ground state.", "The gap in r²SCAN is typically 20 to 30% too narrow, by our tests."], "structure": {"cell": {"a": 24.162, "b": 4.412, "c": 10.941, "beta": 106.85}, "sites": [["Ba", "2a", 0, 0, 0], ["Ba", "4i", 0.1721, 0, 0.24], ["Ba", "4i", 0.3654, 0, 0.0988], ["Ba", "4i", 0.4578, 0, 0.6457], ["In", "4i", 0.1716, 0, 0.624], ["Se", "4i", 0.0674, 0, 0.6336], ["Se", "4i", 0.2383, 0, 0.8496], ["Se", "4i", 0.3113, 0, 0.4994], ["F", "4i", 0.064, 0, 0.2604], ["F", "4i", 0.113, 0, 0.9968], ["F", "4i", 0.3835, 0, 0.836], ["F", "4i", 0.4766, 0, 0.1203]], "relaxed_in": "r²SCAN", "starting_structure": "a measured one from the Crystallography Open Database"}, "values": {"formation_energy_with_its_atom_put_in_its_element_eV": 1.91, "the_same_with_no_atom_moved_eV": 2.84, "element_as": "trigonal Se (space group P3_121)", "change_of_net_moment_muB": 0.0}, "ground_state": {"method": "r²SCAN", "program": "dft", "energy_above_hull_meV_per_atom": 0, "magnetic_order": "none"}, "notes_on_the_results": {"notes": ["Of the sites that DFT relaxed, the cheapest is Se2.", "Relaxing moves the nearest atom, In, by 0.51 Å inwards. The only distance that shortens by 0.4 Å or more, to under 3.6 Å, is Ba–F, from 3.03 to 2.59 Å. One further F atom moves by 1.1 Å.", "The crystal's gap in r²SCAN is 1.70 eV, and the vacancy leaves 2.0 electrons in it, about 0.6 eV above the valence band.", "A learned potential (PET-OMat) gave DFT its first guesses, and found no other low minimum by pushing the atoms around this vacancy. From the undistorted crystal, DFT reached the same energy. Also relaxed: Se1, 0.28 eV higher (its largest move is In's 0.72 Å and its highest filled level lies about 0.5 eV above the valence band); Se3, 0.72 eV higher (its largest move is F's 1.27 Å, its shortest new contact is Ba–F at 2.57 Å and its highest filled level lies about 0.4 eV above the valence band)."]}, "run_times": {"this_property": ["The learned potential PET-OMat, relaxations of a supercell with a vacancy (68 atoms, 3 defect positions): 83 s on 16 vCPUs (AMD EPYC).", "r²SCAN relaxation in a fixed cell, 7 runs (6 k-points): from 42 s (69 atoms, 5 steps) to 73 s (68 atoms, 11 steps) on 16 vCPUs (AMD EPYC), summing to 7.0 min.", "r²SCAN single point, 17 runs: from 26 s (68 atoms, 6 k-points) to 64 s (68 atoms, 6 k-points, spin-polarised) on 16 vCPUs (AMD EPYC), summing to 12 min.", "r²SCAN single point, 2 runs (23 atoms): 20 s (36 k-points) and 24 s (18 k-points) on 4 vCPUs (AMD EPYC).", "Together these used 5.4 vCPU-hours.", "Its runs, timed or not, include those on the perfect crystal, but not any shared ones behind its element's energy."]}}